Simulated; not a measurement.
{"formula": "Cu2Ag3Au4", "space_group": "C2/m", "property": "relaxed structure and formation energy", "method": {"name": "r²SCAN", "program": "dft", "known_error": "On alloys and other crystals with few anions or none in our tests, it missed measured formation enthalpies by 0.05 eV per atom and volumes by 1.5% on average. Its competing phases and elements may have used any of our builds. Put on one zero, their energies agreed within 0.13 meV per atom in nine of ten, but about one magnetic run in fifty ended in another state."}, "notes": ["A learned potential took the relaxation's first steps, and DFT finished it. No distortion of lower symmetry was looked for, except any that an order of spins or orbitals brings, so the crystal may be unstable against one.", "The values with spin–orbit coupling rest on a further run, with no atom moved. All the others leave it out.", "The hull is built from a list of measured and predicted phases of these elements, in the same method. Most of those were relaxed by a learned potential and then loosely by DFT, which in a few left the potential's cell as it was.", "In our tests the cohesive energies of 22 transition metals missed by 0.4 eV per atom on average, and a compound carries its elements' errors in proportion.", "The states at the Fermi level are averaged over about 0.1 eV.", "A label such as Ag1 counts that element's sites, in the structure's order.", "The formation energy is relative to fcc Cu, fcc Ag and fcc Au.", "Our list of phases has no other structure of this formula, so none was compared."], "structure": {"cell": {"a": 8.939, "b": 3.95, "c": 8.605, "beta": 106.46}, "sites": [["Cu", "4i", 0.3323, 0, 0.7791], ["Ag", "2a", 0, 0, 0], ["Ag", "4i", 0.3327, 0, 0.4449], ["Au", "4i", 0.0041, 0, 0.3269], ["Au", "4i", 0.3293, 0, 0.1131]], "relaxed_in": "r²SCAN", "before_relaxation": {"source": "a calculated one from the Alexandria database", "space_group": "C2/m", "cell": {"a": 9.048, "b": 4.03, "c": 8.647, "beta": 106.27}, "sites": [["Cu", "4i", 0.3328, 0, 0.7801], ["Ag", "2a", 0, 0, 0], ["Ag", "4i", 0.3322, 0, 0.4449], ["Au", "4i", 0.003, 0, 0.3279], ["Au", "4i", 0.3298, 0, 0.1124]]}}, "values": {"formation_energy_eV_per_atom": -0.018, "energy_above_hull_meV_per_atom": 51, "cohesive_energy_eV_per_atom": 3.36, "band_gap_eV": 0.0, "states_at_fermi_level_per_eV_per_atom": 0.26, "unenhanced_sommerfeld_coefficient_mJ_per_K2_per_mol_of_atoms": 0.62, "density_g_per_cm3": 14.12, "volume_Å3_per_atom": 16.19, "magnetic_order": "none", "formation_energy_with_spin_orbit_eV_per_atom": -0.021, "band_gap_with_spin_orbit_eV": 0.0, "states_at_fermi_level_with_spin_orbit_per_eV_per_atom": 0.27, "dimensions_of_bonding": 3, "is_polar": false, "nearest_neighbours_Å": {"Cu–Au": 2.76, "Ag–Ag": 2.79, "Ag–Au": 2.8}, "neighbours": {"Cu": "7 Au (4 at 2.76, 2 at 2.88 and 1 at 2.90 Å) and 5 Ag (2 at 2.85, 2 at 2.86 and 1 at 2.88 Å) [cuboctahedron]", "Ag1": "8 Au (2 at 2.80 and 6 at 2.83 Å) and 4 Cu at 2.85 Å [cuboctahedron]", "Ag2": "3 Ag (2 at 2.79 and 1 at 2.87 Å), 6 Au at 2.82 to 2.87 Å and 3 Cu (2 at 2.86 and 1 at 2.88 Å) [cuboctahedron]", "Au1": "3 Cu (2 at 2.76 and 1 at 2.88 Å), 6 Ag at 2.80 to 2.87 Å and 3 Au (2 at 2.85 and 1 at 3.00 Å) [cuboctahedron]", "Au2": "4 Cu (2 at 2.76, 1 at 2.88 and 1 at 2.90 Å), 4 Ag (3 at 2.83 and 1 at 2.85 Å) and 4 Au at 2.85 Å [cuboctahedron]"}, "shortest_distances_of_other_pairs_Å": {"Cu–Cu": 3.95}, "lowest_mixture_of_other_formulas": [{"formula": "AgAu", "space_group": "P4/mmm", "share_of_atoms": 0.556, "formation_energy_eV_per_atom": -0.079, "structure_is_by_analogy": true}, {"formula": "Cu3Au", "space_group": "Pm-3m", "share_of_atoms": 0.222, "formation_energy_eV_per_atom": -0.041, "structure_is_from": "the Materials Project"}, {"formula": "CuAgAu2", "space_group": "P4/mmm", "share_of_atoms": 0.222, "formation_energy_eV_per_atom": -0.069, "structure_is_from": "Alexandria"}], "energy_above_that_mixture_meV_per_atom": 51}, "notes_on_the_results": {"notes": ["No lower state came from starting with parallel spins."]}, "run_times": {"relaxation_and_ground_state": ["The learned potential PET-MAD, first guess at the structure, which DFT may not use (9 atoms): 10 s on 4 vCPUs (Intel Xeon).", "r²SCAN single point, 2 runs (9 atoms): 24 s (72 k-points, spin-polarised) and 29 s (240 k-points, light settings) on 4 vCPUs (Intel Xeon).", "r²SCAN single point, 3 runs (9 atoms): from 12 s (240 k-points, spin-polarised, light settings) to 17 s (576 k-points) on 16 vCPUs (Intel Xeon), summing to 42 s.", "r²SCAN relaxation, 2 runs (9 atoms, 6 steps): 14 s (288 k-points) and 23 s (576 k-points) on 16 vCPUs (Intel Xeon).", "r²SCAN single point with band energies (9 atoms, 300 k-points, bands at 432 k-points): 19 s on 16 vCPUs (AMD EPYC).", "r²SCAN single point with density of states (9 atoms, 144 k-points, 1,152-point k-mesh for the density of states): 17 s on 16 vCPUs (Intel Xeon).", "r²SCAN+SOC single point with density of states (9 atoms, 144 k-points, 1,152-point k-mesh for the density of states): 50 s on 16 vCPUs (Intel Xeon).", "Together these used 48 vCPU-minutes."]}}